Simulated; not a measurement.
{"formula": "Ta3Br7", "space_group": "Cmce", "property": "electric field gradients and quadrupole couplings", "method": {"name": "r²SCAN+rVV10", "program": "dft", "known_error": "In our tests on 74 crystals, 83 quadrupole couplings of various elements lay typically 10% from the measured ones, and within 25% four times in five, though small ones can be far off."}, "notes": ["The gradients are for atoms at rest. Vzz is the tensor's principal value of largest size. A coupling is the size of eQVzz/h, for the isotope's tabulated quadrupole moment Q (Stone, IAEA, INDC(NDS)-0833, 2021). A site's number counts its element's sites in the structure's order.", "Spin–orbit coupling is left out, which can move the gradients at and beside Ta. In our tests it moved some heavy elements' by next to nothing, and Bi's in Bi₂Se₃ by over half.", "The remaining notes are on the crystal's structure and ground state.", "The gap of a halide in r²SCAN+rVV10 is typically 25 to 35% too narrow, by our tests."], "caution": "Some of these results are doubtful; see the notes after them.", "structure": {"cell": {"a": 14.099, "b": 13.248, "c": 11.591}, "sites": [["Ta", "8f", 0, 0.1251, 0.0885], ["Ta", "16g", 0.1046, 0.0581, 0.8923], ["Br", "8d", 0.2558, 0, 0], ["Br", "8e", 0.25, 0.3572, 0.25], ["Br", "8f", 0, 0.1419, 0.7308], ["Br", "16g", 0.1247, 0.0948, 0.2472], ["Br", "16g", 0.1253, 0.2362, 0.9868]], "relaxed_in": "r²SCAN+rVV10", "starting_structure": "a measured one from the Crystallography Open Database"}, "values": {"sites": {"Ta1": {"Vzz_1e21_V_per_m2": 12.3, "asymmetry": 0.03, "isotope": "181Ta", "quadrupole_coupling_size_MHz": 942, "highest_NQR_line_MHz": 202}, "Ta2": {"Vzz_1e21_V_per_m2": -11.5, "asymmetry": 0.24, "isotope": "181Ta", "quadrupole_coupling_size_MHz": 880, "highest_NQR_line_MHz": 187}, "Br1": {"Vzz_1e21_V_per_m2": -21.7, "asymmetry": 0.84, "Vzz_axis": "at 89° to its shortest bond (to Ta)", "isotope": "79Br", "quadrupole_coupling_size_MHz": 162, "highest_NQR_line_MHz": 90.0}, "Br2": {"Vzz_1e21_V_per_m2": 30.6, "asymmetry": 0.54, "Vzz_axis": "at 23° to its shortest bond (to Ta)", "isotope": "79Br", "quadrupole_coupling_size_MHz": 229, "highest_NQR_line_MHz": 120}, "Br3": {"Vzz_1e21_V_per_m2": 21.4, "asymmetry": 0.93, "Vzz_axis": "at 34° to its shortest bond (to Ta)", "isotope": "79Br", "quadrupole_coupling_size_MHz": 160, "highest_NQR_line_MHz": 90.9}, "Br4": {"Vzz_1e21_V_per_m2": -24.0, "asymmetry": 0.67, "Vzz_axis": "at 89° to its shortest bond (to Ta)", "isotope": "79Br", "quadrupole_coupling_size_MHz": 179, "highest_NQR_line_MHz": 95.9}, "Br5": {"Vzz_1e21_V_per_m2": -24.0, "asymmetry": 0.68, "Vzz_axis": "at 89° to its shortest bond (to Ta)", "isotope": "79Br", "quadrupole_coupling_size_MHz": 179, "highest_NQR_line_MHz": 96.2}}}, "ground_state": {"method": "r²SCAN+rVV10", "program": "dft", "energy_above_hull_meV_per_atom": 0, "magnetic_order": "none"}, "notes_on_the_results": {"notes": ["By Löwdin's projections, Br2's p orbital along the axis of Vzz holds 1.67 electrons, and the two across it 1.91 each on average; Br4's p orbital along the axis of Vzz holds 1.88 electrons, and the two across it 1.67 each on average; Br5's p orbital along the axis of Vzz holds 1.88 electrons, and the two across it 1.68 each on average. These counts move charge from anions to cations, so they compare only between sites with like neighbours, and to about 0.03 electron. In our tests such counts followed large changes of a gradient, but not always those of about 10%.", "Where the asymmetry is near 1, Vzz's sign and axis say little."]}, "run_times": {"this_property": ["r²SCAN+rVV10 single point with electric field gradients (40 atoms, 36 k-points): 26 s on 16 vCPUs (AMD EPYC).", "r²SCAN+rVV10 single point (40 atoms, 36 k-points): 49 s on 16 vCPUs (AMD EPYC).", "Together these used 20 vCPU-minutes."]}}